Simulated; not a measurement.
{"formula": "Ti3CSbN", "space_group": "P-3m1", "property": "orbital make-up of the electronic states", "method": {"name": "r²SCAN, with Löwdin's projections of the states", "program": "our DFT code", "known_error": "In our tests on 61 crystals, our DFT code and VASP agreed within 0.05 eV on a centre and 1 point on a share nine times in ten, but another choice of orbitals often changes a share by 10 to 60% of itself, and typically moves a centre by 0.1 eV, or by 0.3 for an early metal's d and 0.7 for a metal's p."}, "notes": ["Our DFT code projects the states on free atoms' orbitals, made orthogonal by Löwdin's method, and our own script averages over energy, so counts and shares are approximate.", "A shell's centre is the mean energy of the middle 80% of its filled states, over all its element's atoms, and its marks are the means around their 10% and 90% points. Its count includes its share of the bonds, so a formally empty shell has one too.", "What a shell has below the lowest energy that is counted, as in the 2s bands of N, O and F, is left out, so its count can be short.", "Energies are from the Fermi level, and states are counted down to −12 eV, or −17 for Sb 5s. A shell may have gaps between its marks, so its centre is a mean and needn't be a level. Weight in a distant band can pull a mark far out, and the centre too.", "Densities of states are of both spins, and are converged to about 5%, except beside narrow peaks and in dips. Those at the Fermi level are averaged over about 0.1 eV, so beside a steep edge they take in its tail.", "The rest of the states lies in shells that aren't named, such as most elements' outer s, or in no orbital, as between the atoms. Most metals' empty p shells aren't projected on, so their neighbours' counts and shares take in part of that weight.", "These states are calculated without spin–orbit coupling, which would split Sb 5p."], "values": {"filled_shells": {"Ti 3d": {"electrons_per_atom": 2.8, "centre_eV": -3.05, "lower_mark_eV": -6.9, "upper_mark_eV": -0.4}, "C 2p": {"electrons_per_atom": 3.4, "centre_eV": -3.61, "lower_mark_eV": -5.2, "upper_mark_eV": -2.5}, "Sb 5s": {"electrons_per_atom": 1.6, "centre_eV": -10.37, "lower_mark_eV": -13.1, "upper_mark_eV": -5.2}, "Sb 5p": {"electrons_per_atom": 3.4, "centre_eV": -4.2, "lower_mark_eV": -7.5, "upper_mark_eV": -1.3}, "N 2p": {"electrons_per_atom": 4.2, "centre_eV": -5.59, "lower_mark_eV": -6.9, "upper_mark_eV": -4.4}}, "states_at_the_fermi_level_per_eV_per_atom": 0.54, "mean_states_per_eV_per_atom_in_ranges_from_the_fermi_level": {"−1.5 to 0 eV": 0.34, "−0.3 to 0 eV": 0.47, "0 to 0.3 eV": 0.63, "0 to 1.5 eV": 0.76}, "shares_at_the_fermi_level_percent": {"Ti 3d": 78, "Sb 5p": 11, "N 2p": 4, "C 2p": 2, "Sb 5s": 1, "the rest": 4}, "states_at_the_fermi_level_per_eV_per_atom_of_its_element": {"Ti 3d": 0.85, "C 2p": 0.078, "Sb 5s": 0.033, "Sb 5p": 0.36, "N 2p": 0.12}}, "structure": {"cell": {"a": 3.168, "c": 17.949}, "sites": [["Ti", "1a", 0, 0, 0], ["Ti", "1b", 0, 0, 0.5], ["Ti", "2d", "1/3", "2/3", 0.1227], ["Ti", "2d", "1/3", "2/3", 0.3714], ["C", "2d", "1/3", "2/3", 0.571], ["Sb", "2c", 0, 0, 0.2461], ["N", "2d", "1/3", "2/3", 0.9324]], "relaxed_in": "r²SCAN", "starting_structure": "a calculated one from the Open Quantum Materials Database"}, "ground_state": {"method": "r²SCAN", "program": "our DFT code", "energy_above_hull_meV_per_atom": 93, "magnetic_order": "none"}, "notes_on_the_results": {"notes": ["Within 1.5 eV of the Fermi level the density of states, per eV and atom and averaged over about 0.1 eV, is highest (0.99) at +1.40 eV. Within 1.5 eV of the Fermi level it is lowest (0.20) at −1.45 eV."]}, "run_times": {"this_property": ["Our DFT code, r²SCAN single point with density of states (12 atoms, 507 k-points, 2,304-point k-mesh for the density of states): 21 s on 16 vCPUs (AMD EPYC)."]}}